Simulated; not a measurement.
{"formula": "CoAsS", "space_group": "Pca2_1", "property": "Seebeck coefficient against doping and temperature", "of": {"carriers": "holes"}, "method": {"name": "Boltzmann equation at a constant relaxation time, on HSE06's bands with spin–orbit coupling, as our own script fitted them to its levels and r²SCAN's", "program": "The DFT code and BoltzTraP2 26.3.1", "known_error": "In our only tests with gaps over 1 eV in r²SCAN, on three oxides and TiCoSb, whose gaps reach 2.2 eV, it fell short of all 14 measured coefficients, typically by a third."}, "notes": ["BoltzTraP2 interpolated the bands from 565 k-points that symmetry leaves distinct, and misses further points near the edges by about 3 meV.", "Each mass is that of one parabolic band with as many holes and the same conductivity or Seebeck coefficient.", "The values without an axis are for grains of all orientations side by side.", "While one sign of carrier conducts, the coefficient depends on how the relaxation time changes with energy, and not on its length. The second set of values has scattering in proportion to the density of states, which in doped crystals missed measurements by more, nearly always falling short, and sometimes had the wrong sign.", "The highest power factor is sought among the dopings of 10¹⁷ to 10²¹ per cm³ that give the coefficient the carriers' own sign, and leave the Fermi level within 0.5 eV of the gap.", "Doping only moves the Fermi level in the static crystal's bands, which is crude at 10²¹ per cm³. Phonon drag and polarons are left out, and whether the crystal can be so doped or so heated isn't calculated.", "The remaining notes are on the crystal's structure and ground state.", "A real form can lie above another if it is made at high pressure or temperature. DFT can also misrank two forms, as r²SCAN puts rutile above anatase, and hcp Co above bcc.", "The gap in r²SCAN is typically 20 to 30% too narrow, by our tests."], "caution": "Some of these results are doubtful; see the notes after them.", "values": {"net_doping_per_cm3": [1e+18, 1e+19, 1e+20, 1e+21], "seebeck_coefficient_microvolt_per_K": {"300 K": [581, 384, 201, 72], "600 K": [688, 490, 296, 128], "900 K": [744, 545, 349, 164]}, "seebeck_coefficient_with_scattering_by_density_of_states_microvolt_per_K": {"300 K": [477, 286, 130, 28], "600 K": [603, 406, 218, 66], "900 K": [668, 470, 276, 105]}, "seebeck_coefficient_by_axis_microvolt_per_K": {"a": {"300 K": [580, 384, 201, 72], "600 K": [688, 490, 297, 129], "900 K": [744, 546, 350, 165]}, "b": {"300 K": [575, 379, 197, 73], "600 K": [686, 488, 295, 128], "900 K": [742, 544, 347, 163]}, "c": {"300 K": [589, 392, 204, 70], "600 K": [689, 491, 296, 127], "900 K": [744, 546, 349, 165]}}, "conductivity_over_relaxation_time_1e18_per_ohm_m_s": {"300 K": [0.07, 0.7, 6.8, 58], "600 K": [0.061, 0.61, 6.0, 53], "900 K": [0.053, 0.53, 5.2, 47]}, "conductivity_over_relaxation_time_by_axis_1e18_per_ohm_m_s": {"a": {"300 K": [0.069, 0.69, 6.7, 57], "600 K": [0.06, 0.6, 5.9, 52], "900 K": [0.052, 0.52, 5.2, 46]}, "b": {"300 K": [0.079, 0.78, 7.4, 62], "600 K": [0.066, 0.66, 6.5, 57], "900 K": [0.057, 0.57, 5.6, 50]}, "c": {"300 K": [0.063, 0.63, 6.3, 54], "600 K": [0.057, 0.57, 5.6, 49], "900 K": [0.049, 0.49, 4.8, 43]}}, "undoped_seebeck_coefficient_microvolt_per_K": {"900 K": 591}, "undoped_seebeck_coefficient_with_scattering_by_density_of_states_microvolt_per_K": {"900 K": 754}, "undoped_seebeck_coefficient_by_axis_microvolt_per_K": {"a": {"900 K": 607}, "b": {"900 K": 580}, "c": {"900 K": 586}}, "undoped_conductivity_over_relaxation_time_1e18_per_ohm_m_s": {"900 K": 0.00058}, "undoped_conductivity_over_relaxation_time_by_axis_1e18_per_ohm_m_s": {"a": {"900 K": 0.00057}, "b": {"900 K": 0.00063}, "c": {"900 K": 0.00054}}, "undoped_carriers_of_each_sign_per_cm3": {"900 K": 8400000000000000.0}, "fermi_level_below_the_valence_band_top_eV": {"300 K": [-0.1, -0.04, 0.03, 0.17], "600 K": [-0.27, -0.15, -0.02, 0.14], "900 K": [-0.47, -0.29, -0.11, 0.11]}, "conductivity_mass_in_electron_masses": {"300 K": [0.4, 0.4, 0.41, 0.49], "600 K": [0.46, 0.46, 0.47, 0.53], "900 K": [0.53, 0.54, 0.54, 0.6]}, "seebeck_mass_in_electron_masses": {"300 K": [2.0, 2.0, 2.1, 2.5], "600 K": [2.3, 2.3, 2.3, 2.5], "900 K": [2.3, 2.3, 2.3, 2.3]}, "highest_power_factor_over_relaxation_time_1e10_W_per_m_K2_s": {"300 K": 32, "600 K": 87, "900 K": 130}, "doping_at_that_power_factor_per_cm3": {"300 K": 4e+20, "600 K": 8e+20, "900 K": 1e+21}, "seebeck_coefficient_at_that_power_factor_microvolt_per_K": {"300 K": 117, "600 K": 142, "900 K": 167}, "gap_of_these_bands_eV": 1.73}, "structure": {"cell": {"a": 5.561, "b": 5.567, "c": 5.556}, "sites": [["Co", "4a", 0.0051, 0.2408, 0], ["As", "4a", 0.1198, 0.6305, 0.1178], ["S", "4a", 0.1175, 0.1307, 0.3808]], "relaxed_in": "r²SCAN", "starting_structure": "a measured one from the Crystallography Open Database"}, "ground_state": {"method": "r²SCAN", "program": "dft", "energy_above_hull_meV_per_atom": 6, "magnetic_order": "none"}, "notes_on_the_results": {"notes": ["The bands are r²SCAN's, corrected by a fit to HSE06's own levels at 50 k-points. Near the edges the fit misses a point that is left out of it by about 20 meV, on average.", "The bands have a gap of 1.73 eV, against a gap of 1.10 eV in r²SCAN with spin–orbit coupling.", "Within 0.3 eV of their top, the valence bands have maxima at a point near k = (0.35, 0.33, 0) (4 valleys, in one spin–orbit branch), at a point near k = (0, 0.35, 0.33) (4 valleys, 0.02 eV lower), at a point near k = (0.35, 0.33, 0) (4 valleys, in one spin–orbit branch, 0.02 eV lower), at a point near k = (0.35, 0, 0.36) (4 valleys, 0.02 eV lower) and further off at other points. Here k is in the reciprocal axes of the conventional cell. Near the conduction band's bottom the fit misses one of HSE06's own levels by 42 meV. Valleys with a barrier of under 15 meV between them count as one. Where the coupling parts the spins, a valley that is named for a point may lie beside it.", "The undoped values hang on the gap, and the coefficient above all on the assumption that electrons and holes have the same relaxation time. At 900 K they hold only for a perfect crystal, since a real one's defects can outnumber so few carriers. At 900 K the coefficient can be tens of μV/K off, since the sums count no state over 18 kT from the Fermi level. At 300 and 600 K the gap is too wide for the sums to give them.", "The remaining notes are on the crystal's structure and ground state.", "The crystal lies 6 meV per atom above another structure of this formula, one from the Materials Project in space group Pmn2_1."]}, "run_times": {"this_property": ["r²SCAN+SOC single point with band energies, 11 runs (12 atoms, 54 k-points): from 13 s (bands at 8 k-points) to 49 s (bands at 97 k-points) on 16 vCPUs (AMD EPYC), summing to 5.7 min.", "Gaussian-process model of a hybrid's correction to the bands, 4 runs: 5 to 10 s each on 4 vCPUs, summing to 30 s.", "HSE06+SOC single point with band energies, 4 runs (12 atoms, 3×3×3 k-mesh, light settings): from 1.7 min (bands at 9 k-points) to 2.8 min (bands at 12 k-points) on 16 vCPUs (AMD EPYC), summing to 9.2 min.", "BoltzTraP2, band interpolation and Boltzmann transport (12 atoms, 20 bands, 565 irreducible k-points): 13 s on 4 vCPUs (AMD EPYC).", "BoltzTraP2, band interpolation and search for valleys (12 atoms, 20 bands, 565 irreducible k-points): 7 s on 4 vCPUs (AMD EPYC).", "Together these used 4.0 vCPU-hours."]}}